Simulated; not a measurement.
{"formula": "RbCd2PuCl8", "space_group": "P-1", "property": "refractive index and optical absorption", "method": {"name": "r²SCAN+rVV10 by independent particles, moved to HSE06's gap, without excitons, local fields, phonons or spin–orbit coupling", "program": "dft", "known_error": "We have no test on magnets, and in our tests on 54 other crystals with direct gaps over 1.2 eV, it missed the refractive index measured below the gap by 3% on average."}, "notes": ["Spin–orbit coupling, which is left out, splits a partly filled f shell, and may change the gap and this spectrum markedly.", "The onsets share the error of HSE06's gap. We have no test on such magnets, and in our tests on four magnetic dioxides of actinides HSE06 missed the measured gap by 0.3 eV on average.", "Coordinates of k are in the reciprocal axes of the conventional cell.", "The remaining notes are on the crystal's structure and ground state.", "A partly filled 5f shell has several states in r²SCAN, and a calculation can end in one that is up to 0.1 eV per atom above the lowest, with another gap and another ranking of the magnetic orders.", "r²SCAN puts the filled 5f levels of plutonium too high and the empty ones too low, so the real gap may be much wider than r²SCAN's, as it was by 1.5 to 2 eV in our tests of three dioxides.", "With spin–orbit coupling a gap in r²SCAN+rVV10 is usually too narrow, so it needn't be nearer the real one than the gap without.", "r²SCAN+rVV10 can choose the wrong magnetic order, or give one to a crystal that really has none."], "caution": "Some of these results are doubtful; see the notes after them.", "values": {"refractive_index_at_long_wavelengths": 1.69, "electronic_permittivity": 2.85, "refractive_index_at_589_nm": 1.71, "refractive_index_at_589_nm_by_polarisation": {"at 19° from a": 1.68, "at 46° from b": 1.71, "at 43° from c": 1.73}, "birefringence_at_long_wavelengths": 0.041, "birefringence_at_589_nm": 0.043, "abbe_number": 48, "onset_of_direct_absorption_at_1_per_μm_eV": 5.18, "onset_above_band_gap_eV": 1.55, "onset_of_direct_absorption_at_10_per_μm_eV": 6.09, "direct_absorption_at_589_nm_per_μm": 0, "efficiency_of_an_ideal_solar_cell_0.5_μm_thick_by_direct_absorption_percent": 0.2}, "structure": {"cell": {"a": 6.192, "b": 6.542, "c": 9.036, "alpha": 75.99, "beta": 81.02, "gamma": 82.31}, "sites": [["Rb", "1a", 0, 0, 0], ["Cd", "2i", 0.4697, 0.4576, 0.2222], ["Pu", "1b", 0, 0, 0.5], ["Cl", "2i", 0.1281, 0.687, 0.7434], ["Cl", "2i", 0.2187, 0.7723, 0.299], ["Cl", "2i", 0.3286, 0.2421, 0.4886], ["Cl", "2i", 0.4083, 0.2573, 0.0281]], "relaxed_in": "r²SCAN+rVV10", "starting_structure": "a calculated one from the Alexandria database"}, "ground_state": {"method": "r²SCAN+rVV10", "program": "dft", "energy_above_hull_meV_per_atom": 95, "magnetic_order": "ferromagnetic", "kind_of_order_is_decided_in_this_method": false}, "notes_on_the_results": {"notes": ["Every transition is moved up by 2.62 eV, which makes the least direct gap 3.64 eV, as in HSE06. That is also its band gap, to within 0.02 eV.", "The transition across r²SCAN+rVV10's least direct gap, at the zone-boundary point k = (0.5, 0.5, 0.5), is forbidden or nearly so: its Kane energy 2|p|²/m is under 0.01 eV. No transition at that point up to 3.0 eV higher has a mean Kane energy of 1 eV.", "Direct absorption that is under 1 per μm, but can still matter in a thick piece, begins at the least direct gap of 3.64 eV.", "Some polarisation reaches 1 per μm at 3.68 eV, but from 3.75 to 4.25 eV none does, and only at 5.41 eV do they all. The first polarisation lies at 13° from a and the last at 48° from c, 80° apart. In between, the strongest absorption falls back to 0.00 per μm, at 4.08 eV.", "Up to 11 eV, the mean ε₂, smoothed by 0.1 eV, has peaks of 0.68 at 6.3 eV and 3.0 at 10.1 eV.", "The shift exceeds the gap that it corrects, so the strength of the absorption near the edge is uncertain. Where that absorption is strong, the index is uncertain too, even at long wavelengths. In a magnet one shift for all transitions is crude, and those within an ion's own shell, which colour many such crystals, are missing. With Pu, spin–orbit coupling could lower the edge by anything from almost nothing to about 1.2 eV, and no value from this spectrum is corrected for that. If p, d or f levels of Pu form a band edge, spin–orbit coupling mixes them, which can brighten a weak or forbidden transition, though not one that parity forbids, and can shrink the spread between polarisations. r²SCAN+rVV10 misplaces the f levels of Pu, so the transitions from or to them are unreliable.", "A weaker band lies below the main absorption, and the onset at 1 per μm may be either's.", "The remaining notes are on the crystal's structure and ground state.", "The crystal's relaxation moved far from the starting structure.", "The ground state's moments on plutonium are the spins alone, without the orbital moments that spin–orbit coupling brings. The real moments on plutonium, and their order, may be quite different, or they may vanish.", "The magnetic order is undecided, since the lowest states are too close to rank with confidence."]}, "run_times": {"this_property": ["HSE06 single point with band energies, 2 runs (12 atoms, 24 k-points, bands at 7 k-points, spin-polarised): 7.7 to 12 min each on 16 vCPUs (Intel Xeon).", "PBEsol+U single point, 2 runs (12 atoms, 12 k-points, spin-polarised): 13 to 57 s each on 4 vCPUs (Intel Xeon).", "PBEsol+U search for the lowest filling of the orbitals (12 atoms, 12 k-points, spin-polarised, light settings): 51 s on 4 vCPUs (Intel Xeon).", "r²SCAN+rVV10 single point with independent-particle optics, 2 runs (12 atoms, 120 k-points, spin-polarised): 92 s (1 k-point for the optics, 32 empty bands) and 16 min (74 empty bands, k·p interpolation between the k-points) on 16 vCPUs.", "Together these used 10 vCPU-hours."]}}